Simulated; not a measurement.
{"formula": "LiFe(SO4)F", "space_group": "P-1", "property": "electronic permittivity and Born charges", "method": {"name": "HSE06 perturbation theory, with the ions held, on the structure from r²SCAN+U (U = 2.5 eV on Fe), in its magnetic order", "program": "dft", "known_error": "In our tests of HSE06 on 15 magnetic insulators, beside four in which it gave no value or didn't finish, the electronic permittivity was typically 6% from the measured one, and no crystal's mean error was much over 10%, except in two compounds of Eu, whose values were 20 and 51% too high."}, "notes": ["The indices and the reflectance, at normal incidence, hold well below the gap and above the vibrations, and the polarisability is by Clausius and Mossotti's relation. A single permittivity is a mean over directions, and the single index and the reflectance follow from the mean electronic permittivity. The principal indices are listed lowest first, and the birefringence is their spread.", "Tensors have x along a and y in the plane of a and b, and a Born tensor is that of the atom at its site's listed position, with a row for each direction of the field. An element's sites are numbered in the structure's order.", "The structure's stability wasn't tested in HSE06.", "The remaining notes are on the crystal's structure and ground state.", "In our tests on oxides, the gap in r²SCAN with a U missed measured ones by 0.5 eV on average, and was about as often too wide as too narrow.", "r²SCAN+U can choose the wrong magnetic order, or give one to a crystal that really has none."], "structure": {"cell": {"a": 5.164, "b": 5.507, "c": 7.243, "alpha": 105.97, "beta": 106.98, "gamma": 99.2}, "sites": [["Li", "2i", 0.2816, 0.6418, 0.3021], ["Fe", "1a", 0, 0, 0], ["Fe", "1b", 0, 0, 0.5], ["S", "2i", 0.3202, 0.6411, 0.7486], ["O", "2i", 0.0815, 0.6437, 0.8236], ["O", "2i", 0.2898, 0.7794, 0.597], ["O", "2i", 0.3195, 0.3659, 0.6451], ["O", "2i", 0.4124, 0.2381, 0.0802], ["F", "2i", 0.1205, 0.9054, 0.2528]], "relaxed_in": "r²SCAN+U (U = 2.5 eV on Fe)", "starting_structure": "a calculated one from the Materials Project"}, "values": {"electronic_permittivity": 2.51, "refractive_index": 1.58, "principal_refractive_indices": [1.564, 1.589, 1.596], "birefringence": 0.032, "reflectance_below_the_gap": 0.051, "electronic_polarisability_Å3_per_formula_unit": 7.29, "electronic_permittivity_tensor": [[2.51, -0.02, 0.02], [-0.02, 2.51, 0.04], [0.02, 0.04, 2.49]], "born_charges_e": [{"site": "Li", "mean": 1.13, "tensor": [[1.28, -0.01, -0.01], [-0.07, 1.06, -0.03], [-0.07, -0.03, 1.04]]}, {"site": "Fe1", "mean": 2.4, "tensor": [[2.47, 0.03, -0.2], [0.08, 2.13, -0.15], [0.22, 0.11, 2.6]]}, {"site": "Fe2", "mean": 2.4, "tensor": [[2.0, -0.14, -0.13], [0.04, 2.78, 0.09], [0.03, 0.05, 2.43]]}, {"site": "S", "mean": 3.62, "tensor": [[3.63, -0.01, 0.53], [-0.22, 3.56, 0.17], [-0.12, -0.04, 3.68]]}, {"site": "O1", "mean": -1.48, "tensor": [[-2.16, 0.02, 0.4], [0.04, -1.07, -0.15], [0.49, -0.14, -1.23]]}, {"site": "O2", "mean": -1.49, "tensor": [[-1.07, 0.22, -0.16], [0.23, -1.76, 0.65], [-0.06, 0.71, -1.66]]}, {"site": "O3", "mean": -1.54, "tensor": [[-1.22, 0.14, -0.02], [0.23, -2.14, -0.67], [0.1, -0.62, -1.27]]}, {"site": "O4", "mean": -1.47, "tensor": [[-1.75, -0.32, -0.83], [-0.28, -1.04, -0.3], [-0.67, -0.27, -1.61]]}, {"site": "F", "mean": -1.16, "tensor": [[-0.95, 0.02, 0.25], [0, -1.07, 0.34], [0.2, 0.31, -1.47]]}]}, "ground_state": {"method": "r²SCAN+U", "program": "dft", "energy_above_hull_meV_per_atom": 9, "magnetic_order": "antiferromagnetic"}, "run_times": {"this_property": ["HSE06 single point (32 atoms, 8 k-points, spin-polarised): 10 min on 16 vCPUs (AMD EPYC).", "HSE06 DFPT permittivity and Born charges with their ground state (32 atoms, 8 k-points, further k-points of its own for the field's response, spin-polarised): 3.9 min on 32 vCPUs (AMD EPYC).", "Together these used 4.8 vCPU-hours."]}}